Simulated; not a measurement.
{"formula": "ScCu2", "space_group": "I4/mmm", "property": "relaxed structure and ground state", "method": {"name": "PBE", "program": "dft", "in_general": "The crystal is relaxed with density functional theory in a plane-wave PAW code, using PBE, a GGA functional, with spin. DFT starts from a learned potential's guess (PET-MAD or PET-OMat) where that lies near the starting structure, and from the starting structure too where the guess goes far. A few collinear magnetic orders are tried wherever a moment survives, and the relaxation keeps the starting symmetry unless such an order lowers it. All this is at 0 K, for perfectly ordered crystals, without zero-point energy, spin–orbit coupling, a Hubbard U or long-range dispersion forces."}, "structure": {"cell": {"a": 3.309, "c": 8.367}, "sites": [["Sc", "2a", 0, 0, 0], ["Cu", "4e", 0, 0, 0.3268]], "relaxed_in": "PBE", "starting_structure": "a calculated one from the Materials Project", "before_relaxation": {"space_group": "I4/mmm", "cell": {"a": 3.276, "c": 8.326}, "sites": [["Sc", "2a", 0, 0, 0], ["Cu", "4e", 0, 0, 0.3262]]}}, "values": {"volume_Å3_per_atom": 15.27, "density_g_per_cm3": 6.24, "formation_energy_eV_per_atom": -0.264, "band_gap_eV": 0.0, "magnetic_order": "none"}, "notes_on_the_results": {"notes": ["Relaxed ScCu₂: space group I4/mmm, 3 atoms in the primitive cell, 15.27 Å³ per atom, 6.24 g/cm³", "Neighbours: Sc has 10 Cu (2 at 2.73 and 8 at 2.75 Å) and 4 Sc at 3.31 Å. Cu has 5 Cu (4 at 2.67 and 1 at 2.90 Å) and 5 Sc (1 at 2.73 and 4 at 2.75 Å).", "Formation energy: −0.264 eV per atom, from hcp Sc (space group P6_3/mmc) and fcc Cu (space group Fm-3m).", "Magnetism: no moments. No lower state came from starting with parallel spins.", "Band gap (PBE): none, so it is a metal. The density of states at the Fermi level, averaged over about 0.1 eV, is 0.40 per eV per atom."]}, "run_times": {"this_calculation": ["PBE single point, 4 runs (3 atoms): from 3 s (200 k-points, spin-polarised) to 4 s (864 k-points, spin-polarised, light settings) on 4 vCPUs (AMD EPYC), summing to 13 s.", "PBE relaxation, 2 runs (3 atoms): 5 s (864 k-points, 6 steps) and 8 s (4,608 k-points, 4 steps) on 4 vCPUs (AMD EPYC).", "PBE single point with band energies (3 atoms, 972 k-points, bands at 387 k-points): 5 s on 4 vCPUs (AMD EPYC).", "Together these used 2.1 vCPU-minutes."]}}